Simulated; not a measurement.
{"series": "Capture at the (0/-1) level of Os on a cation's site, in several hosts", "what_changes": "the host", "about": "These values are gathered from the members' own records, and the series may have further members that aren't given here. A pair of members is compared in the methods that have both. The methods disagree on it if two put it in opposite orders, each by more than any stated margin, and it's otherwise too close to tell if one is within that margin. Signs are counted likewise. A percentage is null where the mean size is within the margin. Agreement between methods doesn't show that they're right.", "quantities": [{"quantity": "the level above the valence band, in eV", "methods_and_checks": ["DFT, in supercells of 120 to 224 sites, with the screened hybrid HSE06, r²SCAN with 1/ε∞ of exact exchange (DD-r²SCAN), the middle-range hybrid HISS and plain r²SCAN. Each has its own band edges and its own curves, along the line between the two charges' minima. A small v is a vacancy. HSE06's levels passed their lab check, missing 55 measured ones, mostly in Si, Ge and GaN, by 0.13 eV on average (10% of the gap), while HISS's and r²SCAN's failed it. HSE06's differences within a host missed by 0.14 eV, nearly their own mean size, its only three in oxides were about 0.4 eV too shallow, and no gate oxide or silicon nitride was checked."], "members": [{"member": "Os_Ga in zinc-blende GaAs", "note": "Its own record has further notes. It's outside the gap in r²SCAN.", "HSE06": 1.22, "DD-r²SCAN": 1.23, "HISS": 1.32, "r²SCAN": 1.06}, {"member": "Os_Cd in zinc-blende CdTe", "note": "Its own record has further notes.", "HSE06": 1.35, "DD-r²SCAN": 1.42, "HISS": 1.45, "r²SCAN": 1.13}, {"member": "Os_Ga in zinc-blende GaP", "note": "Its own record has further notes.", "HSE06": 1.52, "HISS": 1.68, "r²SCAN": 1.29}, {"member": "Os_Ti in tetragonal SrTiO₃", "note": "Its own record has further notes.", "HSE06": 2.87, "DD-r²SCAN": 3.11, "HISS": 3.45, "r²SCAN": 2.07}, {"member": "Os_Ti in rutile TiO₂", "note": "Its own record has further notes.", "HSE06": 2.76, "DD-r²SCAN": 2.81, "HISS": 3.37, "r²SCAN": 1.98}, {"member": "Os_Ge in rutile GeO₂", "note": "It's outside the gap in r²SCAN.", "HSE06": 3.73, "DD-r²SCAN": 4.32, "HISS": 4.3, "r²SCAN": 2.96}, {"member": "Os_Zr in monoclinic ZrO₂", "HSE06": 3.56, "DD-r²SCAN": 3.93, "HISS": 4.09, "r²SCAN": 2.88}, {"member": "Os_Al in wurtzite AlN", "HSE06": 3.84, "DD-r²SCAN": 4.32, "HISS": 4.29, "r²SCAN": 3.36}, {"member": "Os_Hf in monoclinic HfO₂", "HSE06": 3.55, "DD-r²SCAN": 3.97, "HISS": 4.07, "r²SCAN": 2.86}, {"member": "Os_Si in β-Si₃N₄", "HSE06": 3.43, "DD-r²SCAN": 3.93, "HISS": 3.88, "r²SCAN": 2.9}, {"member": "Os_Mg in rock-salt MgO", "HSE06": 6.48, "DD-r²SCAN": 7.59, "HISS": 7.29, "r²SCAN": 5.65}, {"member": "Os_Al in α-Al₂O₃", "HSE06": 4.94, "DD-r²SCAN": 6.01, "HISS": 5.62, "r²SCAN": 4.21}]}, {"quantity": "the mean of the two charges' relaxation energies, in eV", "methods_and_checks": ["DFT, in supercells of 120 to 224 sites, with the screened hybrid HSE06, r²SCAN with 1/ε∞ of exact exchange (DD-r²SCAN), the middle-range hybrid HISS and plain r²SCAN. Each has its own band edges and its own curves, along the line between the two charges' minima. A small v is a vacancy. These missed their lab check: 20 in HSE06, mostly in GaN, were too large by 0.17 eV on average (53% of their mean), as an offset and not a factor, though changes within a host were good to 28%."], "members": [{"member": "Os_Ga in zinc-blende GaAs", "note": "Its own record has further notes."}, {"member": "Os_Cd in zinc-blende CdTe", "note": "Its own record has further notes.", "HSE06": 0.21, "DD-r²SCAN": 0.21, "HISS": 0.23, "r²SCAN": 0.18}, {"member": "Os_Ga in zinc-blende GaP", "note": "Its own record has further notes.", "HSE06": 0.18, "HISS": 0.19}, {"member": "Os_Ti in tetragonal SrTiO₃", "note": "Its own record has further notes.", "HISS": 0.83, "r²SCAN": 0.54}, {"member": "Os_Ti in rutile TiO₂", "note": "Its own record has further notes. r²SCAN's rests on an extended curve.", "HSE06": 0.64, "DD-r²SCAN": 0.6, "r²SCAN": 0.45}, {"member": "Os_Ge in rutile GeO₂", "HSE06": 0.73, "DD-r²SCAN": 0.77, "HISS": 0.8, "r²SCAN": 0.63}, {"member": "Os_Zr in monoclinic ZrO₂", "HSE06": 0.84, "HISS": 0.93, "r²SCAN": 0.74}, {"member": "Os_Al in wurtzite AlN", "DD-r²SCAN": 0.72, "r²SCAN": 0.66}, {"member": "Os_Hf in monoclinic HfO₂", "HSE06": 0.84, "HISS": 0.93, "r²SCAN": 0.78}, {"member": "Os_Si in β-Si₃N₄", "HSE06": 0.82, "DD-r²SCAN": 0.85, "HISS": 0.87, "r²SCAN": 0.78}, {"member": "Os_Mg in rock-salt MgO", "note": "HSE06's, DD-r²SCAN's, HISS's and r²SCAN's rest on an extended curve.", "HSE06": 1.82, "DD-r²SCAN": 1.96, "HISS": 1.95, "r²SCAN": 1.68}, {"member": "Os_Al in α-Al₂O₃", "DD-r²SCAN": 1.17, "HISS": 1.17}]}, {"quantity": "the classical barrier to capturing an electron, in eV, where the level is in the gap and the curves give one under 2.5", "methods_and_checks": ["DFT, in supercells of 120 to 224 sites, with the screened hybrid HSE06, r²SCAN with 1/ε∞ of exact exchange (DD-r²SCAN), the middle-range hybrid HISS and plain r²SCAN. Each has its own band edges and its own curves, along the line between the two charges' minima. A small v is a vacancy. These missed their lab check: half of 16 in HSE06 were 0.12 to 2.3 eV where the measured activation energy is under 0.09, so a high one doesn't show that the real capture is slow."], "members": [{"member": "Os_Ga in zinc-blende GaAs", "note": "Its own record has further notes. HISS's rests on an extended curve.", "HSE06": 0.0, "DD-r²SCAN": 0.0, "HISS": 0.08}, {"member": "Os_Cd in zinc-blende CdTe", "note": "Its own record has further notes.", "HSE06": 0.0, "DD-r²SCAN": 0.03, "HISS": 0.03, "r²SCAN": 0.03}, {"member": "Os_Ga in zinc-blende GaP", "note": "Its own record has further notes. HSE06's, DD-r²SCAN's, HISS's and r²SCAN's rest on an extended curve."}, {"member": "Os_Ti in tetragonal SrTiO₃", "note": "Its own record has further notes.", "HSE06": 0.02, "DD-r²SCAN": 0.0, "HISS": 0.01, "r²SCAN": 0.05}, {"member": "Os_Ti in rutile TiO₂", "note": "Its own record has further notes. HSE06's, DD-r²SCAN's, HISS's and r²SCAN's rest on an extended curve.", "HSE06": 0.0, "DD-r²SCAN": 0.0, "HISS": 0.0, "r²SCAN": 0.02}, {"member": "Os_Ge in rutile GeO₂", "DD-r²SCAN": 0.0, "HISS": 0.0}, {"member": "Os_Zr in monoclinic ZrO₂"}, {"member": "Os_Al in wurtzite AlN"}, {"member": "Os_Hf in monoclinic HfO₂"}, {"member": "Os_Si in β-Si₃N₄", "note": "HSE06's, DD-r²SCAN's, HISS's and r²SCAN's rest on an extended curve."}, {"member": "Os_Mg in rock-salt MgO", "note": "HSE06's and r²SCAN's rest on an extended curve."}, {"member": "Os_Al in α-Al₂O₃"}]}, {"quantity": "the classical barrier to capturing a hole, in eV, where the level is in the gap and the curves give one under 2.5", "methods_and_checks": ["DFT, in supercells of 120 to 224 sites, with the screened hybrid HSE06, r²SCAN with 1/ε∞ of exact exchange (DD-r²SCAN), the middle-range hybrid HISS and plain r²SCAN. Each has its own band edges and its own curves, along the line between the two charges' minima. A small v is a vacancy. These missed their lab check: half of 16 in HSE06 were 0.12 to 2.3 eV where the measured activation energy is under 0.09, so a high one doesn't show that the real capture is slow."], "members": [{"member": "Os_Ga in zinc-blende GaAs", "note": "Its own record has further notes. HSE06's, DD-r²SCAN's and HISS's rest on an extended curve."}, {"member": "Os_Cd in zinc-blende CdTe", "note": "Its own record has further notes. HSE06's, DD-r²SCAN's, HISS's and r²SCAN's rest on an extended curve."}, {"member": "Os_Ga in zinc-blende GaP", "note": "Its own record has further notes. HSE06's is over 2.5. r²SCAN's rests on an extended curve."}, {"member": "Os_Ti in tetragonal SrTiO₃", "note": "Its own record has further notes. HSE06's, DD-r²SCAN's, HISS's and r²SCAN's rest on an extended curve."}, {"member": "Os_Ti in rutile TiO₂", "note": "Its own record has further notes."}, {"member": "Os_Ge in rutile GeO₂", "note": "HSE06's is over 2.5."}, {"member": "Os_Zr in monoclinic ZrO₂", "note": "HSE06's and r²SCAN's rest on an extended curve."}, {"member": "Os_Al in wurtzite AlN", "note": "HSE06's is over 2.5."}, {"member": "Os_Hf in monoclinic HfO₂", "note": "HSE06's and r²SCAN's rest on an extended curve."}, {"member": "Os_Si in β-Si₃N₄"}, {"member": "Os_Mg in rock-salt MgO", "note": "HSE06's is over 2.5."}, {"member": "Os_Al in α-Al₂O₃", "note": "HSE06's is over 2.5. r²SCAN's rests on an extended curve."}]}]}